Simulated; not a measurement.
{"formula": "Pb2Cu3O2(NO3)2(SeO3)2", "space_group": "Cmc2_1", "property": "band gap and magnetic moments under pressure", "method": {"name": "r²SCAN+rVV10, from cells of slightly less and more volume with the shape and atoms relaxed, at 0 K", "program": "dft", "known_error": "In our tests of r²SCAN on nine mostly stiff crystals without moments, the gap's dE/d ln V was on average 1.0 eV from the measured one and its dE/dP 7 meV per GPa, though a soft crystal's error per GPa can be many times that, and those tests say nothing of a magnet's slopes."}, "notes": ["Its molecules, chains or layers are only weakly bound to one another, so the modulus, and any slope per GPa, is rough.", "The slopes leave out spin–orbit coupling, which can change them.", "The remaining notes are on the crystal's structure and ground state.", "r²SCAN binds monovalent Cu in oxides too weakly against divalent Cu and the metal, by about 0.1 eV for each Cu atom in our test against measurement. So it makes Cu₂O unstable against CuO and Cu, though the real one is stable.", "Without a U, the gap in r²SCAN+rVV10 of a compound with moments on an open d shell can be several times too narrow.", "r²SCAN+rVV10 can choose the wrong magnetic order, or give one to a crystal that really has none."], "caution": "Some of these results are doubtful; see the notes after them.", "structure": {"cell": {"a": 5.609, "b": 12.359, "c": 19.316}, "sites": [["Pb", "4a", 0, 0.0314, 0], ["Pb", "4a", 0, 0.2673, 0.1959], ["Cu", "4a", 0, 0.1172, 0.3484], ["Cu", "8b", 0.2499, 0.367, 0.3489], ["N", "4a", 0, 0.3559, 0.6443], ["N", "4a", 0, 0.4038, 0.0471], ["Se", "4a", 0, 0.0332, 0.7118], ["Se", "4a", 0, 0.2668, 0.4855], ["O", "4a", 0, 0.0347, 0.8762], ["O", "4a", 0, 0.0901, 0.2515], ["O", "4a", 0, 0.1438, 0.4452], ["O", "4a", 0, 0.2691, 0.322], ["O", "4a", 0, 0.2859, 0.6918], ["O", "4a", 0, 0.4669, 0.9964], ["O", "8b", 0.1939, 0.3725, 0.0727], ["O", "8b", 0.1938, 0.3897, 0.6206], ["O", "8b", 0.2373, 0.0928, 0.7517], ["O", "8b", 0.237, 0.3273, 0.4461]], "relaxed_in": "r²SCAN+rVV10", "starting_structure": "a calculated one from the Materials Project"}, "values": {"gap_slope_with_pressure_meV_per_GPa": -3.4, "gap_slope_with_log_volume_eV": 0.15, "least_direct_gap_slope_with_log_volume_eV": -0.09, "log_moment_slope_with_log_volume": 0.02, "hydrostatic_bulk_modulus_GPa": 44.7}, "ground_state": {"method": "r²SCAN+rVV10", "program": "dft", "energy_above_hull_meV_per_atom": 21, "band_gap_eV": 1.18, "band_gap_with_spin_orbit_eV": 1.17, "magnetic_order": "ferromagnetic", "kind_of_order_is_decided_in_this_method": false}, "notes_on_the_results": {"notes": ["With 2% less and more volume (steps of 0.02 in ln V), and the shape and atoms relaxed, in the same magnetic order, the pressure changes by +0.95 and −0.83 GPa, which is a bulk modulus of 44.7 GPa. Each 1% of volume changes a by 0.32%, b by 0.10% and c by 0.58%.", "The r²SCAN+rVV10 gap changes by −4 meV when squeezed and by +2 meV when stretched, so dE/d ln V is 0.15 eV and dE/dP is −3.4 meV per GPa.", "The least direct gap changes by 0 meV when squeezed and by −3 meV when stretched, so its dE/d ln V is −0.09 eV and its dE/dP is 2.0 meV per GPa. The two sides differ, so that slope is rough.", "The integral of the spin density's size, which is 0.14 μB per atom, changes by −0.04% when squeezed and by +0.04% when stretched, so d ln m/d ln V is 0.02. The net moment doesn't change.", "A slope of under 1 eV in the volume is within the method's error, so even its sign is unsure.", "The remaining notes are on the crystal's structure and ground state.", "The magnetic order is undecided, since the lowest states are too close to rank with confidence."]}, "run_times": {"this_property": ["r²SCAN+rVV10 relaxation in a fixed cell, 6 runs (46 atoms, 54 k-points, spin-polarised): from 50 s (1 step) to 7.1 min (7 steps) on 16 vCPUs, summing to 25 min.", "r²SCAN+rVV10 single point with band energies, 3 runs (46 atoms, 54 k-points, spin-polarised): from 2.0 min (bands at 33 k-points) to 2.3 min (bands at 32 k-points) on 16 vCPUs (Intel Xeon), summing to 6.5 min.", "Together these used 8.5 vCPU-hours."]}}